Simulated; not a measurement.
{"formula": "AgBiMo2O8", "space_group": "I-4", "property": "piezoelectric response", "method": {"name": "r²SCAN, from the Berry phases and stresses of strained cells, the Born charges and the vibrations at Γ, at 0 K", "program": "dft", "known_error": "In our tests of r²SCAN on three crystals like wurtzite, d₃₃ was 2 to 20% from the measured one, and a soft crystal's coefficients, or those whose electrons' and atoms' parts largely cancel, can be much further off."}, "notes": ["The coefficients are the independent ones of one domain, in Voigt's notation, with x along a and y in the plane of a and b. e is for a held strain, and d for a free crystal. Both change sign in the inverted crystal.", "The values leave out spin–orbit coupling.", "The remaining notes are on the crystal's structure and ground state.", "r²SCAN puts Cu's and Ag's filled d levels too high, so such a compound's gap is typically 0.8 to 1.5 eV too narrow, and can close.", "With spin–orbit coupling a gap in r²SCAN is usually too narrow, so it needn't be nearer the real one than the gap without."], "structure": {"cell": {"a": 5.286, "c": 11.486}, "sites": [["Ag", "2a", 0, 0, 0], ["Bi", "2c", 0, 0.5, 0.25], ["Mo", "2b", 0, 0, 0.5], ["Mo", "2d", 0, 0.5, 0.75], ["O", "8g", 0.1443, 0.238, 0.4126], ["O", "8g", 0.1559, 0.7398, 0.8319]], "relaxed_in": "r²SCAN", "starting_structure": "a calculated one from the Open Quantum Materials Database"}, "values": {"largest_longitudinal_e_C_per_m2": 0.71, "largest_longitudinal_d_pC_per_N": 16.6, "largest_shear_d_pC_per_N": 74.1, "size_of_hydrostatic_d_pC_per_N": 0.0, "largest_longitudinal_g_mV_m_per_N": 26.6, "largest_thickness_coupling_k2_percent": 0.7, "largest_shear_thickness_coupling_k2_percent": 4.4, "largest_clamped_film_e31f_C_per_m2": 1.99, "largest_harvesting_figure_GPa": 5.6, "e_C_per_m2": {"e14": -0.44, "e15": -0.06, "e31": 1.78, "e36": 0.1}, "d_pC_per_N": {"d14": -17.5, "d15": -2.2, "d31": 35.8, "d36": -19.3}, "elastic_constants_GPa": {"C11": 138, "C12": 81.8, "C13": 63.4, "C33": 122, "C44": 25.4, "C66": 42.2, "C16": 12.8}}, "ground_state": {"method": "r²SCAN", "program": "dft", "energy_above_hull_meV_per_atom": 0, "magnetic_order": "none"}, "notes_on_the_results": {"notes": ["The longitudinal e is largest in size along (x, y, z) = (0.18, 0.80, 0.58), at −0.71 C/m². Of that, −0.07 comes from the electrons with the atoms held, and −0.64 from the atoms' shifts, to which the vibration at 44 cm⁻¹ (50% Bi, 27% Mo and 23% O, by kinetic energy) gives −0.46.", "A plate's most nearly longitudinal thickness vibration has a coupling k² of up to 0.7%, with the plate's normal along (x, y, z) = (0.17, 0.81, 0.56). Along it, the static permittivity with the cell held is 66.6, and the stiffness against stretching is 123 GPa. A shear thickness vibration's k² is up to 4.4%, with the normal along (x, y, z) = (0.64, 0.39, 0.66). Its motion is along (x, y, z) = (−0.48, 0.88, −0.05), with an e of 0.81 C/m² in size and a stiffness at zero field of 22.7 GPa. The static permittivity along that normal is 70.2.", "In a film that its substrate holds in the plane, the transverse coefficient e₃₁,f, which is the charge on its faces for a stretch in the plane, is up to 1.99 C/m² in size, with the film's normal along (x, y, z) = (0.07, 0.51, 0.86). With that normal, e₃₁,f is +1.99 C/m² for a stretch along (x, y, z) = (1.00, 0.01, −0.09), against −0.76 for one across that. Of the +1.99, +0.07 comes from the electrons with the atoms held, and +1.92 from the atoms' shifts, to which the vibration at 44 cm⁻¹ (50% Bi, 27% Mo and 23% O, by kinetic energy) gives +1.40. The harvesting figure e₃₁,f²/ε is up to 5.6 GPa, with the normal along (x, y, z) = (0.08, 0.59, 0.80), where e₃₁,f is 1.98 C/m² in size and the film's relative permittivity is 78.4.", "In size, the largest longitudinal d is 16.6 pC/N, along (x, y, z) = (0.27, 0.77, 0.58). The largest voltage coefficient g of a plate with electrodes on its faces, which is d over the free crystal's permittivity, both along its normal, is 26.6 mV m/N, along (x, y, z) = (0.29, 0.81, 0.50). The largest shear coefficient of any cut is 74.1 pC/N in size, with the field along c, and the shear in the plane normal to the field. The crystal isn't polar, so an equal pressure on all sides gives no polarisation."]}, "run_times": {"this_property": ["r²SCAN DFPT Γ-point phonons, permittivity and Born charges with their ground state (12 atoms, 5×5×5 k-mesh, further k-points of its own for the field's response): 34 s on 16 vCPUs (AMD EPYC).", "r²SCAN DFPT Γ-point phonons with their ground state (12 atoms, 432 k-points): 66 s on 16 vCPUs (AMD EPYC).", "r²SCAN single point with Berry-phase polarisation, 5 runs (12 atoms, 5×5×5 k-mesh): 9 to 28 s each on 4 vCPUs (AMD EPYC), summing to 96 s.", "Together these used 33 vCPU-minutes."]}}